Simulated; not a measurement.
{"formula": "Y2GaSi2", "space_group": "C2/m", "property": "relaxed structure and formation energy", "method": {"name": "r²SCAN", "program": "dft", "known_error": "On alloys and other crystals with few anions or none in our tests, it missed measured formation enthalpies by 0.05 eV per atom and volumes by 1.5% on average. Its competing phases and elements may have used any of our builds. Put on one zero, their energies agreed within 0.13 meV per atom in nine of ten, but about one magnetic run in fifty ended in another state."}, "notes": ["A learned potential took the relaxation's first steps, and DFT finished it. No distortion of lower symmetry was looked for, except any that an order of spins or orbitals brings, so the crystal may be unstable against one.", "The hull is built from a list of measured and predicted phases of these elements, in the same method. Most of those were relaxed by a learned potential and then loosely by DFT, which in a few left the potential's cell as it was.", "In our tests the cohesive energies of 22 transition metals missed by 0.4 eV per atom on average, and a compound carries its elements' errors in proportion.", "The states at the Fermi level are averaged over about 0.1 eV.", "A label such as Y1 counts that element's sites, in the structure's order.", "The formation energy is relative to hcp Y (ferromagnetic in r²SCAN, unlike the real metal; the moments lower that metal by about 40 meV per Y atom), α-Ga and diamond Si."], "caution": "Some of these results are doubtful; see the notes after them.", "structure": {"cell": {"a": 10.669, "b": 4.145, "c": 10.438, "beta": 116.76}, "sites": [["Y", "4i", 0.1034, 0, 0.4064], ["Y", "4i", 0.2943, 0, 0.8523], ["Ga", "4i", 0.4381, 0, 0.1924], ["Si", "4i", 0.0344, 0, 0.9101], ["Si", "4i", 0.3777, 0, 0.3911]], "relaxed_in": "r²SCAN", "before_relaxation": {"source": "a calculated one from the Alexandria database", "space_group": "C2/m", "cell": {"a": 10.664, "b": 4.169, "c": 10.488, "beta": 117.24}, "sites": [["Y", "4i", 0.1026, 0, 0.4066], ["Y", "4i", 0.295, 0, 0.8514], ["Ga", "4i", 0.4366, 0, 0.192], ["Si", "4i", 0.0353, 0, 0.9105], ["Si", "4i", 0.3761, 0, 0.3917]]}}, "values": {"formation_energy_eV_per_atom": -0.753, "energy_above_hull_meV_per_atom": 47, "cohesive_energy_eV_per_atom": 4.84, "band_gap_eV": 0.0, "states_at_fermi_level_per_eV_per_atom": 0.37, "unenhanced_sommerfeld_coefficient_mJ_per_K2_per_mol_of_atoms": 0.88, "density_g_per_cm3": 4.89, "volume_Å3_per_atom": 20.61, "magnetic_order": "none", "dimensions_of_bonding": 3, "is_polar": false, "nearest_neighbours_Å": {"Si–Si": 2.3, "Ga–Si": 2.41, "Y–Si": 2.9}, "neighbours": {"Y1": "6 Si at 2.90 to 3.13 Å, 2 Ga at 2.97 Å and 3 Y (2 at 3.52 and 1 at 3.55 Å)", "Y2": "7 Si at 3.09 to 3.15 Å and 4 Ga (1 at 3.09, 2 at 3.10 and 1 at 3.17 Å)", "Ga": "3 Si (2 at 2.41 and 1 at 2.43 Å) and 6 Y at 2.97 to 3.17 Å", "Si1": "1 Si at 2.30 Å, 2 Ga at 2.41 Å and 6 Y at 2.95 to 3.14 Å", "Si2": "1 Ga at 2.43 Å, 1 Si at 2.58 Å (Ga–Si–Si 102°) and 7 Y at 2.90 to 3.15 Å"}, "lowest_mixture_of_other_formulas": [{"formula": "YGaSi", "space_group": "Imma", "share_of_atoms": 0.6, "formation_energy_eV_per_atom": -0.733, "structure_is_from": "Alexandria"}, {"formula": "YSi", "space_group": "Cmcm", "share_of_atoms": 0.4, "formation_energy_eV_per_atom": -0.9, "structure_is_from": "the Materials Project"}], "energy_above_that_mixture_meV_per_atom": 47}, "notes_on_the_results": {"notes": ["Another structure of this formula, one built by analogy with a form of Y₂AlSi₂, in space group Immm, lies 3 meV per atom above the crystal, which counts as a tie, and has nearly the same volume.", "No lower state came from starting with parallel or opposed spins."]}, "run_times": {"relaxation_and_ground_state": ["The learned potential PET-MAD, first guess at the structure, which DFT may not use (10 atoms): 8 s on 4 vCPUs (Intel Xeon).", "r²SCAN single point, 4 runs (10 atoms): from 8 s (196 k-points, light settings) to 23 s (48 k-points, spin-polarised) on 4 vCPUs (Intel Xeon), summing to 47 s.", "r²SCAN single point, 9 runs: from 5 s (10 atoms, 196 k-points, spin-polarised, light settings) to 33 s (20 atoms, 98 k-points, spin-polarised, light settings) on 16 vCPUs, summing to 2.4 min.", "r²SCAN relaxation (10 atoms, 240 k-points, 6 steps): 13 s on 16 vCPUs (Intel Xeon).", "r²SCAN single point with band energies (10 atoms, 240 k-points, bands at 282 k-points): 21 s on 16 vCPUs (AMD EPYC).", "Together these used 51 vCPU-minutes."]}}